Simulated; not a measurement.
{"formula": "Cu2CoFe3(PO4)6", "space_group": "P1", "property": "orbital make-up of the electronic states", "method": {"name": "r²SCAN+U (U = 3 eV on Cu, 2.3 eV on Co and 2.5 eV on Fe), with Löwdin's projections of the states", "program": "our DFT code", "known_error": "In our tests on eleven compounds of Cr to Ni, VASP's U, which acts on other orbitals than our DFT code's, gave the d states 1 to 9 points more of the valence edge, in one made the lowest empty state another band's, and moved the d states' centre up by up to 0.4 eV and the anion's p down by up to 0.6 in the five where those were compared, while another choice of orbitals often changes a share by 10 to 60% of itself."}, "notes": ["Our DFT code projects the states on free atoms' orbitals, made orthogonal by Löwdin's method, and our own script averages over energy, so counts and shares are approximate.", "A shell's centre is the mean energy of the middle 80% of its filled states, over all its element's atoms, and its marks are the means around their 10% and 90% points. Its count includes its share of the bonds, so a formally empty shell has one too.", "What a shell has below the lowest energy that is counted, as in the 2s bands of N, O and F, is left out, so its count can be short.", "Energies are from the Fermi level, and states are counted down to −12 eV. A shell may have gaps between its marks, so its centre is a mean and needn't be a level. Weight in a distant band can pull a mark far out, and the centre too.", "The U lowers the filled states of the shell that it acts on and raises the empty ones, so these figures depend on its size.", "Densities of states are of both spins, and are converged to about 5%, except beside narrow peaks and in dips. Those at the Fermi level are averaged over about 0.1 eV, so beside a steep edge they take in its tail.", "The rest of the states lies in shells that aren't named, such as most elements' outer s, or in no orbital, as between the atoms. Most metals' empty p shells aren't projected on, so their neighbours' counts and shares take in part of that weight.", "The remaining notes are on the crystal's structure and ground state.", "r²SCAN+U can choose the wrong magnetic order, or give one to a crystal that really has none.", "With a U, an order of the d orbitals can distort a crystal far more than it really does."], "caution": "The crystal's structure or ground state is in some doubt; see the notes after the results.", "structure": {"cell": {"a": 8.247, "b": 8.336, "c": 8.533, "alpha": 117.76, "beta": 92.53, "gamma": 118.09}, "sites": [["Cu", "1a", 0, 0, 0], ["Cu", "1a", 0.4959, 0.9899, 0.4865], ["Co", "1a", 0.852, 0.2766, 0.1409], ["Fe", "1a", 0.1398, 0.7011, 0.8409], ["Fe", "1a", 0.3583, 0.2878, 0.643], ["Fe", "1a", 0.6393, 0.7048, 0.3489], ["P", "1a", 0.0589, 0.7822, 0.5236], ["P", "1a", 0.2413, 0.4775, 0.0305], ["P", "1a", 0.4534, 0.1992, 0.2419], ["P", "1a", 0.5463, 0.7872, 0.7435], ["P", "1a", 0.7561, 0.5278, 0.9646], ["P", "1a", 0.9437, 0.2046, 0.4596], ["O", "1a", 0.0222, 0.5679, 0.3713], ["O", "1a", 0.0654, 0.8137, 0.7181], ["O", "1a", 0.0786, 0.2962, 0.0475], ["O", "1a", 0.1046, 0.1782, 0.5118], ["O", "1a", 0.1731, 0.5997, 0.9885], ["O", "1a", 0.2532, 0.0288, 0.081], ["O", "1a", 0.2602, 0.9661, 0.5494], ["O", "1a", 0.3116, 0.3675, 0.8809], ["O", "1a", 0.3886, 0.8123, 0.8139], ["O", "1a", 0.3989, 0.6583, 0.2261], ["O", "1a", 0.4488, 0.1657, 0.4065], ["O", "1a", 0.4991, 0.4232, 0.3073], ["O", "1a", 0.5054, 0.5629, 0.6725], ["O", "1a", 0.5555, 0.8269, 0.5826], ["O", "1a", 0.5938, 0.3329, 0.7732], ["O", "1a", 0.6117, 0.171, 0.1716], ["O", "1a", 0.6935, 0.6478, 0.1156], ["O", "1a", 0.7411, 0.0249, 0.4374], ["O", "1a", 0.7453, 0.9585, 0.906], ["O", "1a", 0.8251, 0.4117, 0.0143], ["O", "1a", 0.8948, 0.8103, 0.4853], ["O", "1a", 0.9114, 0.6974, 0.9333], ["O", "1a", 0.9375, 0.1714, 0.2666], ["O", "1a", 0.9775, 0.4201, 0.6103]], "relaxed_in": "r²SCAN+U (U = 3 eV on Cu, 2.3 eV on Co and 2.5 eV on Fe)", "starting_structure": "a calculated one from the Materials Project"}, "values": {"filled_shells": {"Cu 3d": {"electrons_per_atom": 9.1, "centre_eV": -3.55, "lower_mark_eV": -5.6, "upper_mark_eV": -1.7}, "Co 3d": {"electrons_per_atom": 6.7, "centre_eV": -4.83, "lower_mark_eV": -7.6, "upper_mark_eV": -1.2}, "Fe 3d": {"electrons_per_atom": 5.6, "centre_eV": -5.81, "lower_mark_eV": -7.9, "upper_mark_eV": -1.9}, "P 3p": {"electrons_per_atom": 1.0, "centre_eV": -5.17, "lower_mark_eV": -7.2, "upper_mark_eV": -2.4}, "O 2p": {"electrons_per_atom": 5.1, "centre_eV": -3.03, "lower_mark_eV": -7.1, "upper_mark_eV": -0.6}}, "states_at_the_fermi_level_per_eV_per_atom": 0.21, "mean_states_per_eV_per_atom_in_ranges_from_the_fermi_level": {"−1.5 to 0 eV": 0.73, "−0.3 to 0 eV": 0.49, "0 to 0.3 eV": 0.18, "0 to 1.5 eV": 0.037}, "shares_at_the_fermi_level_percent": {"O 2p": 88, "Fe 3d": 5, "Co 3d": 2, "Cu 3d": 2, "the rest": 2}, "states_at_the_fermi_level_per_eV_per_atom_of_its_element": {"Cu 3d": 0.077, "Co 3d": 0.16, "Fe 3d": 0.14, "P 3p": 0.005, "O 2p": 0.28}}, "ground_state": {"method": "r²SCAN+U", "program": "our DFT code", "energy_above_hull_meV_per_atom": 96, "magnetic_order": "ferrimagnetic", "kind_of_order_is_decided_in_this_method": false}, "notes_on_the_results": {"notes": ["Within 1.5 eV of the Fermi level the density of states, per eV and atom and averaged over about 0.1 eV, is highest (0.99) at −0.60 eV. Unaveraged, it is under 0.002, as in a gap or a very light band, from about +0.32 to +1.57 eV.", "The remaining notes are on the crystal's structure and ground state.", "The crystal's relaxation began in space group R3 with 36 atoms in the primitive cell, and didn't keep that symmetry.", "The magnetic order is undecided, since the lowest states are too close to rank with confidence.", "The electrons with a U may settle in several states, and this is the lowest that a search found in this cell.", "The ground state's Fermi level lies about 0.3 eV below a gap of about 1.3 eV, with 2 holes between them for every 36 atoms.", "The crystal comes out as a metal with its U, which suits insulators: a U favours moments, and an order of charges or orbitals that would open a gap can be missed."]}, "run_times": {"this_property": ["Our DFT code, r²SCAN+U single point with density of states (36 atoms, 150 k-points, 1,100-point k-mesh for the density of states, spin-polarised): 27 min on 16 vCPUs (AMD EPYC)."]}}